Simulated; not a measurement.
{"formula": "Cs3SbO4", "space_group": "Pnma", "property": "Bader charges", "method": {"name": "r²SCAN+rVV10, with Bader's analysis of the density", "program": "our DFT code", "known_error": "In our tests on over 100 crystals, our DFT code's and VASP's mean charges of an element differed by 0.01 e in the median, and by about 0.3 e at most, in perchlorates, where our DFT code's match a calculation with all the electrons."}, "notes": ["A Bader charge is not an oxidation state: in a salt it's usually smaller, and in an alloy it also counts how the atoms share the space.", "Our own script averages the atoms' charges, and gives any maximum of the density on a bond between two like atoms of a non-metal or metalloid to those atoms.", "The values leave out spin–orbit coupling.", "The remaining notes are on the crystal's structure and ground state.", "The gap in r²SCAN+rVV10 is typically 20 to 30% too narrow, by our tests."], "structure": {"cell": {"a": 12.77, "b": 9.143, "c": 6.795}, "sites": [["Cs", "4c", 0.0759, 0.25, 0.1497], ["Cs", "8d", 0.1468, 0.0057, 0.7], ["Sb", "4c", 0.3883, 0.25, 0.7735], ["O", "4c", 0.0054, 0.25, 0.5562], ["O", "4c", 0.2663, 0.25, 0.9309], ["O", "8d", 0.1102, 0.5798, 0.1173]], "relaxed_in": "r²SCAN+rVV10", "starting_structure": "a calculated one from the Materials Project"}, "values": {"mean_charges_e": {"Cs": 0.85, "Sb": 2.71, "O": -1.32}, "mean_basin_volumes_Å3": {"Cs": 35.4, "Sb": 13.1, "O": 19.1}}, "ground_state": {"method": "r²SCAN+rVV10", "program": "our DFT code", "energy_above_hull_meV_per_atom": 0, "magnetic_order": "none"}, "run_times": {"this_property": ["Our DFT code, r²SCAN+rVV10 single point with Bader charges (32 atoms, 48 k-points): 26 s on 16 vCPUs (AMD EPYC)."]}}